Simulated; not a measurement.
{"series": "Co(acac)3* → Co(CH3C(O)CHC(CH2)O)(acac)2* + H* (acac is acetylacetonate, C5H7O2), on the clean faces of conductors", "what_changes": "the face", "about": "These values are gathered from the members' own records, and the series may have further members that aren't given here. A pair of members is compared in the methods that have both. The methods disagree on it if two put it in opposite orders, each by more than any stated margin, and it's otherwise too close to tell if one is within that margin. Signs are counted likewise. A percentage is null where the mean size is within the margin. Agreement between methods doesn't show that they're right.", "quantities": [{"quantity": "the reaction's energy, in eV", "methods_and_checks": ["Plane-wave PAW DFT. rev-vdW-DF2 made the structures and vibrations, from starts that learned potentials proposed, and r²SCAN+rVV10, optB88-vdW and RPBE are single points on those structures. optB88-vdW is close kin to rev-vdW-DF2, so their agreement shows little, and RPBE has no dispersion, so it binds large fragments too weakly. A star marks what is adsorbed. Each fragment is alone in its cell on a clean face, where a film that grows is crowded and rough. Energies are electronic, with no zero-point energy unless they say so. Against 9 binding energies of H, O and small molecules on Ru, Rh and Ir, derived from measurements, the mean absolute error was 0.33 eV (29% of the mean size) in rev-vdW-DF2, 0.49 (43%) in r²SCAN+rVV10, 0.33 (29%) in optB88-vdW and 0.29 (25%) in RPBE. In rev-vdW-DF2, all of them were too strong. RPBE's error is mostly that of NH₃ and two alkanes, which it binds too weakly or not at all. In rev-vdW-DF2, 7 differences between them of over 0.2 eV (0.61 on average) were 25% off, and 100% had the right sign. So rev-vdW-DF2 missed our pass mark (0.2 eV and 25%, with differences under 50% off and 85% right in sign). Trends between faces are barely tested. No measured case had a halogen, a precursor or a large ligand, or was on Mo or a compound. In all 26 whole reactions that were checked against tabulated enthalpies (of metal halides, carbonyls and RuO₄), all four methods put the way from the gaseous precursor to the film too far uphill, by a mean 1.6 to 1.9 eV a molecule (47% to 57% of the mean size). Their spread doesn't show this error, and how it's shared among the steps is unknown."], "members": [{"member": "Co(0001)", "note": "Co(acac)3* changes the cell's moment by +0.1 μB in rev-vdW-DF2, but by +2.8 in r²SCAN+rVV10, so their magnetic states may differ. Co(CH3C(O)CHC(CH2)O)(acac)2* changes the cell's moment by +0.5 μB in rev-vdW-DF2, but by +3.3 in r²SCAN+rVV10, so their magnetic states may differ.", "rev-vdW-DF2": -0.24, "r²SCAN+rVV10": -0.44, "optB88-vdW": -0.18, "RPBE": -0.1}, {"member": "CoAl(110)", "note": "Co(acac)3* is taken as it lands from the gas, with no full bond from its Co to the slab. A form with one may be much lower, and may be the one in which it lands on another face. ", "rev-vdW-DF2": -1.27, "r²SCAN+rVV10": -1.25, "optB88-vdW": -1.11, "RPBE": 0.01}, {"member": "CoSi(100)", "note": "Co(acac)3* is taken as it lands from the gas, with no full bond from its Co to the slab. A form with one may be much lower, and may be the one in which it lands on another face.", "rev-vdW-DF2": -1.22, "r²SCAN+rVV10": -1.03, "optB88-vdW": -1.14, "RPBE": -0.15}, {"member": "CoSi₂(111)", "note": "Co(acac)3* is taken as it lands from the gas, with no full bond from its Co to the slab. A form with one may be much lower, and may be the one in which it lands on another face.", "rev-vdW-DF2": -0.97, "r²SCAN+rVV10": -1.04, "optB88-vdW": -0.91, "RPBE": -0.08}], "agreement": {"margin": 0.05, "all methods but RPBE": {"on_each_member's_sign": {"agree": 4, "disagree": 0}, "on_each_pair's_order": {"agree": 4, "disagree": 0, "too_close_to_tell": 2}}, "all methods": {"on_each_member's_sign": {"agree": 3, "disagree": 0, "too_close_to_tell": 1}, "on_each_pair's_order": {"agree": 0, "disagree": 3, "too_close_to_tell": 3}}, "r²SCAN+rVV10 against rev-vdW-DF2": {"on_each_member's_sign": {"agree": 4, "disagree": 0}, "on_each_pair's_order": {"agree": 4, "disagree": 0, "too_close_to_tell": 2}, "mean_difference": -0.015, "mean_absolute_difference_as_percent_of_the_mean_size": 13.0, "mean_absolute_difference_in_changes_between_members_as_percent_of_their_mean_size": 37.7}, "optB88-vdW against rev-vdW-DF2": {"on_each_member's_sign": {"agree": 4, "disagree": 0}, "on_each_pair's_order": {"agree": 5, "disagree": 0, "too_close_to_tell": 1}, "mean_difference": 0.09, "mean_absolute_difference_as_percent_of_the_mean_size": 9.7, "mean_absolute_difference_in_changes_between_members_as_percent_of_their_mean_size": 9.6}, "RPBE against rev-vdW-DF2": {"on_each_member's_sign": {"agree": 3, "disagree": 0, "too_close_to_tell": 1}, "on_each_pair's_order": {"agree": 1, "disagree": 2, "too_close_to_tell": 3}, "mean_difference": 0.845, "mean_absolute_difference_as_percent_of_the_mean_size": 91.4, "mean_absolute_difference_in_changes_between_members_as_percent_of_their_mean_size": 107.8}}}, {"quantity": "the barrier, as the rise from the reactants to the highest of them, the top and the products, in eV", "methods_and_checks": ["Plane-wave PAW DFT. rev-vdW-DF2 made the structures and vibrations, from starts that learned potentials proposed, and r²SCAN+rVV10, optB88-vdW and RPBE are single points on those structures. optB88-vdW is close kin to rev-vdW-DF2, so their agreement shows little, and RPBE has no dispersion, so it binds large fragments too weakly. A star marks what is adsorbed. Each fragment is alone in its cell on a clean face, where a film that grows is crowded and rough. Energies are electronic, with no zero-point energy unless they say so. Against 15 barriers of small molecules on Ru, Rh, Ir and NiAl, derived from measurements (three are those of functionals that match molecular beams, one of them RPBE), the mean absolute error was 0.41 eV (46% of the mean size) in rev-vdW-DF2, 0.50 (55%) in r²SCAN+rVV10, 0.35 (39%) in optB88-vdW and 0.16 (18%) in RPBE. On average rev-vdW-DF2 put the 7 from the gas 0.56 eV (77%) too low, the 5 splittings on the surface 0.29 eV (31%) too low and the 3 recombinations 0.28 eV (22%) too high. In rev-vdW-DF2, 29 differences between them of over 0.2 eV (0.87 on average) were 58% off, and 86% had the right sign. So rev-vdW-DF2 missed our pass mark (0.2 eV and 25%, with differences under 50% off and 85% right in sign). RPBE met it. Trends between faces are barely tested. No measured case had a halogen, a precursor or a large ligand, or was on Mo or a silicide. In all 26 whole reactions that were checked against tabulated enthalpies (of metal halides, carbonyls and RuO₄), all four methods put the way from the gaseous precursor to the film too far uphill, by a mean 1.6 to 1.9 eV a molecule (47% to 57% of the mean size). Their spread doesn't show this error, and how it's shared among the steps is unknown."], "members": [{"member": "Co(0001)", "note": "Co(acac)3* changes the cell's moment by +0.1 μB in rev-vdW-DF2, but by +2.8 in r²SCAN+rVV10, so their magnetic states may differ. Co(CH3C(O)CHC(CH2)O)(acac)2* changes the cell's moment by +0.5 μB in rev-vdW-DF2, but by +3.3 in r²SCAN+rVV10, so their magnetic states may differ. The top changes the cell's moment by -2.5 μB in rev-vdW-DF2, but by +1.0 in r²SCAN+rVV10, so their magnetic states may differ. On PET-MAD the molecule broke as it landed in 40 of 112 tries, so it probably also has a faster way to split than this one.", "rev-vdW-DF2": 0.61, "r²SCAN+rVV10": 0.97, "optB88-vdW": 0.68, "RPBE": 0.85}, {"member": "CoAl(110)", "note": "Co(acac)3* is taken as it lands from the gas, with no full bond from its Co to the slab. A form with one may be much lower, and may be the one in which it lands on another face. ", "rev-vdW-DF2": 0.17, "r²SCAN+rVV10": 0.2, "optB88-vdW": 0.25, "RPBE": 0.34}, {"member": "CoSi(100)", "note": "Co(acac)3* is taken as it lands from the gas, with no full bond from its Co to the slab. A form with one may be much lower, and may be the one in which it lands on another face.", "rev-vdW-DF2": 0.73, "r²SCAN+rVV10": 0.72, "optB88-vdW": 0.82, "RPBE": 1.01}, {"member": "CoSi₂(111)", "note": "Co(acac)3* is taken as it lands from the gas, with no full bond from its Co to the slab. A form with one may be much lower, and may be the one in which it lands on another face.", "rev-vdW-DF2": 0.94, "r²SCAN+rVV10": 0.87, "optB88-vdW": 1.05, "RPBE": 0.96}], "agreement": {"margin": 0.05, "all methods but RPBE": {"on_each_member's_sign": {"agree": 4, "disagree": 0}, "on_each_pair's_order": {"agree": 4, "disagree": 2}}, "all methods": {"on_each_member's_sign": {"agree": 4, "disagree": 0}, "on_each_pair's_order": {"agree": 3, "disagree": 2, "too_close_to_tell": 1}}, "r²SCAN+rVV10 against rev-vdW-DF2": {"on_each_member's_sign": {"agree": 4, "disagree": 0}, "on_each_pair's_order": {"agree": 4, "disagree": 2}, "mean_difference": 0.0775, "mean_absolute_difference_as_percent_of_the_mean_size": 19.2, "mean_absolute_difference_in_changes_between_members_as_percent_of_their_mean_size": 54.7}, "optB88-vdW against rev-vdW-DF2": {"on_each_member's_sign": {"agree": 4, "disagree": 0}, "on_each_pair's_order": {"agree": 6, "disagree": 0}, "mean_difference": 0.0875, "mean_absolute_difference_as_percent_of_the_mean_size": 14.3, "mean_absolute_difference_in_changes_between_members_as_percent_of_their_mean_size": 5.3}, "RPBE against rev-vdW-DF2": {"on_each_member's_sign": {"agree": 4, "disagree": 0}, "on_each_pair's_order": {"agree": 5, "disagree": 0, "too_close_to_tell": 1}, "mean_difference": 0.178, "mean_absolute_difference_as_percent_of_the_mean_size": 29.0, "mean_absolute_difference_in_changes_between_members_as_percent_of_their_mean_size": 35.0}}}]}